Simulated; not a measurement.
{"title": "The residual resistivity of W (bcc) with Cl on sites of W, 3.0 for each 100 of all its sites", "composition, at.%": {"W": 97.0, "Cl": 3.0}, "the perfect crystal": "W (bcc), Im-3m (229)", "series": ["The residual resistivity of W (bcc) with Cl on sites of W", "The residual resistivity of W (bcc) with defects, about 3 for each 100 of all the crystal's sites", "The residual resistivity of metals with Cl on sites of the host, about 3 for each 100 of all the crystal's sites"], "method": "The Kubo–Greenwood formula, summed by our own script on the levels and velocities of plane-wave PAW DFT in VASP 6.6.1, in r²SCAN, PBEsol and LDA, all on structures that PBEsol relaxed at 400 eV on 2×2×2 k-points. Each method has one self-consistent run on each cell, on 8 other inequivalent k-points, at 400 eV, with a Gaussian smearing of 0.1 eV and the PBE PAW datasets Cl and W. The runs have no spin, and no moments were tried. A periodic cell conducts perfectly by itself, so each one's conductivity, as a mean over directions, was summed with an added scattering rate η of 0.1 to 0.5 eV (a Lorentzian's half width), and fitted to 1/(ρ + aη) + cη. The result is the cells' mean ρ, and the extrapolation is our own. The atoms are at rest, so it leaves out phonons, as well as grain boundaries, surfaces, spin–orbit coupling and localisation beyond the cell.", "structures found by": "Three supercells of different shapes each had 200 W sites. In each, 6 random W atoms were replaced by Cl. Each cell was shaken and relaxed on the learned potential PET-MAD, and PBEsol then relaxed its atoms and its cell. The disorder is frozen in, and wasn't annealed. We didn't calculate whether the crystal would hold so much, or would hold it in this form, so a real film may instead have other defects, clusters or a second phase.", "our tests": "We compared about 680 of our results with about 3 defects for each 100 sites, in PBEsol, with the dilute limit by another method and program, which they needn't match exactly. In hosts with ample carriers, about 530 defects with no spin gave a median of 0.99 times that limit, with four fifths between 0.78 and 1.22 times, and all between 0.3 and 2.5. Another 70 weak scatterers, whose limit is under 5 µΩ·cm, gave 0.8 to 2.3 times, and 34 that were run with spin 0.2 to 1.9. In semimetals and other hosts with few carriers, 46 gave 0.1 to 3.3 times. That leaves out the cases that we call unresolved and ten whose guests lay in another place, and no larger amount was compared. The functionals share these errors, so their spread is no bound on them.", "lab check": "This method narrowly passed its lab check on crystals. r²SCAN (or PBEsol, for three with moments) was off by a factor of 1.32 on average, where our limit for passing is 1.35, against the measured residual resistivities of 21 crystals with 2 to 26% of vacancies or solutes. It gave 0.6 to 1.3 times the measured value, but 3.5 times for one nitride whose perfect crystal is unstable. It put in the right order all ten pairs that differ only in amount, and whose measured values differ by over 20%. None had interstitials or exchanged atoms, and none was of NiAl, TiN, Ru, Mo, Rh or Ir.", "doubts": ["Spin–orbit coupling, which these values lack, raised the resistivity of a lone defect of their sort by 37% in our other runs."], "results": {"r²SCAN": {"the residual resistivity, in µΩ·cm": 37.9, "the same from each cell alone, µΩ·cm": [37.1, 33.2, 43.3], "the same from η of 0.2 to 0.6 eV, µΩ·cm": 40.6, "the same for the perfect crystal, which should give zero, µΩ·cm": 0.1, "states at the Fermi level, per eV and atom": 0.39, "the perfect crystal's states there": 0.4}, "PBEsol": {"the residual resistivity, in µΩ·cm": 34.8, "the same from each cell alone, µΩ·cm": [34.8, 33.5, 36.2], "the same from η of 0.2 to 0.6 eV, µΩ·cm": 37.5, "the same for the perfect crystal, which should give zero, µΩ·cm": 0.1, "states at the Fermi level, per eV and atom": 0.43, "the perfect crystal's states there": 0.44}, "LDA": {"the residual resistivity, in µΩ·cm": 34.3, "the same from each cell alone, µΩ·cm": [34.8, 32.8, 35.4], "the same from η of 0.2 to 0.6 eV, µΩ·cm": 36.8, "the same for the perfect crystal, which should give zero, µΩ·cm": 0.1, "states at the Fermi level, per eV and atom": 0.44, "the perfect crystal's states there": 0.45}}, "the methods' range, as % of their mean": 10, "the resistivity over the number of defects for each 100 of all the sites, µΩ·cm": {"r²SCAN": 13, "PBEsol": 12, "LDA": 11}, "each element's rough share of the states at the Fermi level within the atoms' spheres, in r²SCAN, %": {"W": 99, "Cl": 1}, "the relaxed cells, in PBEsol": {"density, g/cm³": 19.2, "the perfect crystal's density, g/cm³": 19.7, "swelling over the perfect crystal with as many sites, % by volume (unsure by 0.5 points or more)": 0.0, "the largest principal strain of any cell against the perfect crystal, at equal volumes, % (unsure by up to 2 points)": 0.1, "rms move of the atoms from their sites, Å": 0.09, "shortest and typical distance from an atom of the first element to the nearest of the second, Å": {"Cl–Cl": [2.49, 5.28], "Cl–W": [2.29, 2.46], "W–W": [2.63, 2.7]}}, "the first cell": {"vectors, Å": [[-3.142, -6.285, -12.579], [3.14, -12.57, 6.29], [-14.147, -1.574, 4.72]], "atoms, Å": [["Cl", -7.85, -11.01, -4.28], ["Cl", -9.45, -16.15, -0.01], ["Cl", -4.31, -10.98, 1.55], ["Cl", -13.0, -6.33, 3.15], ["Cl", -10.03, -3.17, 3.17], ["Cl", -7.92, -2.33, 1.65], ["W", -9.42, -18.79, -3.14], ["W", -7.85, -17.31, -4.72], ["W", -6.28, -15.72, -6.29], ["W", -6.29, -18.86, -3.14], ["W", -4.72, -17.28, -4.71], ["W", -3.15, -15.71, -6.29], ["W", -1.57, -14.13, -7.86], ["W", -1.57, -17.28, -4.72], ["W", -14.14, -14.14, -4.7], ["W", -12.59, -12.57, -6.29], ["W", -14.14, -17.28, -1.58], ["W", -12.56, -15.71, -3.15], ["W", -11.0, -14.13, -4.74], ["W", -9.45, -12.57, -6.3], ["W", -7.85, -10.99, -7.84], ["W", -6.28, -9.43, -9.43], ["W", -4.71, -7.85, -11.0], ["W", -12.57, -18.85, 0.01], ["W", -10.99, -17.27, -1.58], ["W", -9.43, -15.68, -3.18], ["W", -7.85, -14.18, -4.75], ["W", -6.28, -12.58, -6.29], ["W", -4.72, -11.0, -7.86], ["W", -3.15, -9.42, -9.43], ["W", -7.86, -17.25, -1.57], ["W", -6.29, -15.7, -3.15], ["W", -4.72, -14.13, -4.72], ["W", -3.13, -12.57, -6.29], ["W", -1.56, -10.99, -7.87], ["W", -4.72, -17.29, -1.59], ["W", -3.14, -15.7, -3.15], ["W", -1.57, -14.14, -4.72], ["W", 0.0, -15.71, -3.14], ["W", -15.71, -9.43, -6.29], ["W", -14.13, -7.84, -7.86], ["W", -14.14, -10.99, -4.71], ["W", -12.56, -9.43, -6.25], ["W", -10.98, -7.83, -7.82], ["W", -14.15, -14.13, -1.57], ["W", -12.56, -12.58, -3.13], ["W", -11.03, -11.0, -4.72], ["W", -9.44, -9.42, -6.28], ["W", -7.84, -7.85, -7.86], ["W", -6.28, -6.28, -9.43], ["W", -12.61, -15.68, 0.0], ["W", -11.0, -14.15, -1.58], ["W", -9.41, -12.56, -3.15], ["W", -6.28, -9.41, -6.29], ["W", -4.72, -7.86, -7.86], ["W", -3.13, -6.28, -9.44], ["W", -10.99, -17.27, 1.56], ["W", -7.84, -14.13, -1.58], ["W", -6.3, -12.57, -3.16], ["W", -4.67, -10.99, -4.75], ["W", -3.13, -9.42, -6.29], ["W", -15.72, -9.42, -3.14], ["W", -7.86, -17.27, 1.57], ["W", -6.26, -15.7, -0.01], ["W", -4.7, -14.13, -1.58], ["W", -3.15, -12.56, -3.15], ["W", -1.57, -10.99, -4.72], ["W", -3.14, -15.7, 0.0], ["W", -1.57, -14.13, -1.57], ["W", -0.01, -12.56, -3.15], ["W", 0.0, -15.7, 0.0], ["W", -14.15, -7.86, -4.71], ["W", -12.57, -6.37, -6.28], ["W", -14.13, -11.0, -1.57], ["W", -12.57, -9.43, -3.14], ["W", -10.98, -7.86, -4.7], ["W", -9.44, -6.28, -6.3], ["W", -12.57, -12.57, 0.0], ["W", -10.99, -10.99, -1.57], ["W", -9.41, -9.43, -3.15], ["W", -7.85, -7.81, -4.74], ["W", -6.29, -6.26, -6.29], ["W", -4.71, -4.71, -7.86], ["W", -12.57, -15.71, 3.15], ["W", -11.01, -14.14, 1.58], ["W", -9.43, -12.59, 0.01], ["W", -7.84, -10.99, -1.48], ["W", -6.29, -9.43, -3.18], ["W", -4.71, -7.85, -4.72], ["W", -3.14, -6.28, -6.29], ["W", -9.43, -15.68, 3.18], ["W", -7.85, -14.14, 1.58], ["W", -6.28, -12.59, 0.0], ["W", -4.74, -11.0, -1.62], ["W", -3.14, -9.41, -3.14], ["W", -1.57, -7.85, -4.72], ["W", -6.29, -15.72, 3.13], ["W", -4.73, -14.17, 1.57], ["W", -3.15, -12.55, 0.0], ["W", -1.57, -10.99, -1.57], ["W", -14.15, -11.0, 1.57], ["W", -1.57, -14.13, 1.57], ["W", 0.01, -12.57, -0.01], ["W", 1.57, -14.14, 1.57], ["W", -15.72, -6.28, -3.15], ["W", -14.14, -7.85, -1.57], ["W", -12.57, -6.28, -3.15], ["W", -12.57, -9.42, 0.0], ["W", -10.99, -7.86, -1.58], ["W", -9.43, -6.28, -3.15], ["W", -7.85, -4.71, -4.72], ["W", -12.56, -12.58, 3.13], ["W", -10.99, -11.01, 1.57], ["W", -9.44, -9.42, 0.02], ["W", -7.85, -7.86, -1.56], ["W", -6.28, -6.28, -3.14], ["W", -4.71, -4.71, -4.72], ["W", -11.0, -14.14, 4.73], ["W", -9.43, -12.57, 3.14], ["W", -7.85, -10.99, 1.59], ["W", -6.28, -9.4, 0.0], ["W", -4.71, -7.86, -1.57], ["W", -3.15, -6.29, -3.15], ["W", -1.57, -4.71, -4.72], ["W", -9.44, -15.71, 6.29], ["W", -7.85, -14.12, 4.71], ["W", -6.3, -12.58, 3.13], ["W", -3.16, -9.43, 0.0], ["W", -1.57, -7.85, -1.57], ["W", -4.71, -14.1, 4.68], ["W", -3.16, -12.55, 3.12], ["W", -1.48, -10.99, 1.58], ["W", 0.0, -9.41, -0.01], ["W", -1.58, -14.13, 4.72], ["W", 0.0, -12.57, 3.15], ["W", -12.57, -12.56, 6.29], ["W", -14.15, -4.71, -1.58], ["W", -14.13, -7.84, 1.58], ["W", -12.55, -6.28, -0.04], ["W", -11.0, -4.71, -1.59], ["W", -12.55, -9.48, 3.14], ["W", -11.01, -7.86, 1.56], ["W", -9.43, -6.3, 0.0], ["W", -7.86, -4.71, -1.58], ["W", -6.28, -3.14, -3.14], ["W", -11.0, -11.01, 4.71], ["W", -9.44, -9.43, 3.14], ["W", -7.85, -7.88, 1.58], ["W", -6.3, -6.26, 0.01], ["W", -4.73, -4.7, -1.57], ["W", -3.16, -3.13, -3.15], ["W", -11.02, -14.13, 7.85], ["W", -9.43, -12.56, 6.29], ["W", -7.85, -11.0, 4.72], ["W", -6.28, -9.42, 3.16], ["W", -4.74, -7.81, 1.58], ["W", -3.15, -6.28, 0.01], ["W", -1.66, -4.7, -1.57], ["W", -7.89, -14.09, 7.83], ["W", -6.29, -12.58, 6.29], ["W", -4.74, -11.0, 4.76], ["W", -3.16, -9.43, 3.14], ["W", -1.58, -7.85, 1.58], ["W", 0.02, -6.27, -0.01], ["W", -3.13, -12.57, 6.29], ["W", -1.58, -11.0, 4.72], ["W", 0.01, -9.41, 3.15], ["W", 0.01, -12.56, 6.29], ["W", 1.57, -10.99, 4.72], ["W", -14.14, -4.72, 1.57], ["W", -10.99, -4.71, 1.54], ["W", -9.43, -3.15, -0.08], ["W", -12.57, -9.42, 6.28], ["W", -11.0, -7.86, 4.73], ["W", -9.42, -6.33, 3.15], ["W", -7.87, -4.81, 1.58], ["W", -6.3, -3.1, 0.0], ["W", -11.0, -10.99, 7.86], ["W", -9.44, -9.42, 6.28], ["W", -7.84, -7.87, 4.72], ["W", -6.29, -6.27, 3.15], ["W", -4.71, -4.7, 1.58], ["W", -3.15, -3.13, 0.01], ["W", -1.57, -1.57, -1.57], ["W", -9.44, -12.56, 9.44], ["W", -7.86, -10.99, 7.86], ["W", -6.29, -9.43, 6.3], ["W", -4.72, -7.85, 4.71], ["W", -3.14, -6.28, 3.15], ["W", -1.57, -4.71, 1.57], ["W", 0.01, -3.14, -0.01], ["W", -1.58, -7.85, 4.72], ["W", -0.01, -6.28, 3.14], ["W", -12.64, -3.09, 3.14], ["W", -12.56, -6.28, 6.33], ["W", -10.99, -4.71, 4.74], ["W", -7.86, -4.72, 4.74], ["W", -6.26, -3.14, 3.17], ["W", -4.68, -1.53, 1.57], ["W", -0.01, -18.84, -6.28]]}, "run_times": ["relaxations with the learned potential PET-MAD, and not DFT, 4 runs (200 atoms): 24 to 86 s each on 4 vCPUs (AMD EPYC).", "PBEsol relaxation, in VASP, 4 runs (200 atoms): 775 to 3,622 s each on 32 vCPUs (AMD EPYC, Intel Xeon).", "r²SCAN single point with optical matrix elements, in VASP, 6 runs (200 atoms): 2,029 to 4,280 s each on 32 vCPUs (AMD EPYC).", "PBEsol single point with optical matrix elements, in VASP, 6 runs (200 atoms): 1,462 to 4,281 s each on 32 vCPUs (AMD EPYC, Intel Xeon).", "LDA single point with optical matrix elements, in VASP, 6 runs (200 atoms): 1,051 to 12,933 s each on 32 vCPUs (AMD EPYC, Intel Xeon)."]}